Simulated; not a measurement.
{"formula": "Sc2O2S", "space_group": "P6_3/mmc", "property": "point defect", "of": {"defect": "interstitial Sc"}, "method": {"name": "r²SCAN supercell at one k-point, searched from several starting structures in PBEsol, relaxed in VASP, given its energies by single points in our DFT code, corrected for its size, and set against HSE06's band edges", "program": "VASP 6.6.1 for the supercells' structures, with our DFT code for their energies, our DFT code for the band edges and the permittivity, and pydefect 0.10.1 for the correction", "known_error": "This sort of defect wasn't checked systematically, but donors' levels deeper than 0.1 eV were 0.4 eV from measured ones on average, and anion vacancies' 0.6 eV; formation energies were 0.5 eV off for Schottky and Frenkel pairs, nearly all in halides, and a like calculation of neutral oxygen vacancies was 0.8 eV off. All those tests but the oxygen vacancies' had VASP's energies for the supercells, and not our DFT code's. The cells weren't relaxed again in our DFT code, which would usually change the energies only slightly. A capture's relaxation and emission peak are more sensitive to that."}, "notes": ["Charges from +3 to −1 were calculated, in a supercell of 90 atoms whose images lie 10.6 Å apart. There, at one mean-value k-point, away from Γ, VASP relaxed 13 defect structures with PBEsol, and then, with r²SCAN, the best at each charge that the defect held. A relaxation stops, often at its first step in the second functional, once it is predicted to gain under 4 meV more in the first or 8 meV in the second, and that gain is counted. One that runs out of steps may have up to 50 meV left. The size correction (after Kumagai and Oba) uses a static permittivity of 15.2 to 19.6 by axis.", "Where Sc has a partly filled d or f shell, its levels are less sure, since r²SCAN misplaces such a shell.", "The remaining notes are on the crystal's structure and ground state.", "The gap in r²SCAN is typically 20 to 30% too narrow, by our tests."], "caution": "Some of these results are doubtful; see the notes after them.", "values": {"host_band_gap_eV": 3.18, "stable_charges": [3, 1, 0, -1], "further_charges_may_be_stable": true, "transition_levels": [{"charges": "+3/+1", "above_valence_band_eV": 1.94, "below_conduction_band_eV": 1.25}, {"charges": "+1/0", "above_valence_band_eV": 2.63, "below_conduction_band_eV": 0.55}, {"charges": "0/-1", "above_valence_band_eV": 2.93, "below_conduction_band_eV": 0.26}], "formation_energy_with_fermi_level_at_valence_band_top_eV": {"+3": -1.37, "+2": 0.64, "+1": 2.5, "0": 5.13, "-1": 8.06}, "formation_energy_with_fermi_level_in_mid_gap_eV": 3.4, "growth_for_these_energies": {"favours_the_defect": "most", "chemical_potentials_from_elements_at_0_K_eV": {"Sc": -1.36}, "in_equilibrium_with": ["solid Sc₂O₃ from the Materials Project", "solid Sc₅S₆ from Alexandria"]}, "opposite_growth": {"chemical_potentials_from_elements_at_0_K_eV": {"Sc": -5.75}, "in_equilibrium_with": ["elemental S", "solid Sc₂O₃ from the Materials Project"], "adds_to_formation_energy_eV": 4.39}, "unpaired_electrons": {"+3": 0, "+1": 2, "0": 1, "-1": 0}, "capture_of_a_carrier": {"charge_before": 1, "captures": "hole", "zero_phonon_line_eV": 1.86, "relaxation_energy_eV": 0.48, "mean_phonon_energy_meV": null, "huang_rhys_factor": null, "classical_barrier_to_nonradiative_capture_eV": null, "emission_peak_if_radiative_eV": 1.38, "emission_width_at_300_K_eV": 0.43}}, "structure": {"cell": {"a": 3.528, "c": 12.543}, "sites": [["Sc", "4f", "1/3", "2/3", 0.1065], ["O", "4f", "1/3", "2/3", 0.5652], ["S", "2b", 0, 0, 0.25]], "relaxed_in": "r²SCAN", "starting_structure": "a measured one from the Crystallography Open Database"}, "ground_state": {"method": "r²SCAN", "program": "our DFT code", "energy_above_hull_meV_per_atom": 0, "magnetic_order": "none"}, "notes_on_the_results": {"notes": ["Aligned by the mean electrostatic potential, HSE06's valence-band top lies 0.35 eV below r²SCAN's, and its conduction-band bottom 0.47 eV above r²SCAN's, whose gap is 2.36 eV with the supercell's settings. Unless it is said below, a deep level stays put while those edges move, so its depth changes by that edge's shift.", "The formation energies and levels are from single points in our DFT code with r²SCAN, at the same k-point, on the structures that VASP relaxed: the perfect cell's and the defect's at charges of +3, +2, +1, 0 and −1. The elements' energies are our DFT code's too, as the chemical potentials are. The structures, the spins, the orbitals that decide which states count and the relaxation that follows a capture are VASP's. So are r²SCAN's own gap and band edges above.", "The level (+3/+1) takes more than one electron at once, but there the charge +2 lies 0.07 eV higher, so near that a negative U isn't shown.", "At a charge of +3, it has 2 O at 2.07 Å and 3 S at 2.27 Å. At a charge of +1, with two unpaired electrons and 43% of the atoms' spin on one Sc, it has 6 O at 2.18 Å and 6 Sc at 2.65 Å. At a charge of 0, with one unpaired electron and 39% of the atoms' spin on one Sc, it has 6 O at 2.18 Å and 6 Sc at 2.64 Å. At a charge of −1, it has 6 O at 2.17 Å and 6 Sc at 2.63 Å.", "From its element at 0 K, whatever else that would form, it costs 1.36 eV less.", "At a charge of +1 the defect can capture a hole from the valence-band top, which frees 1.86 eV. The atoms then rearrange, by 25.1 amu^½ Å in mass-weighted distance, and give 0.48 eV to phonons, so the emission peaks at 1.38 eV. Of that relaxation, 0.12 eV is the correction for the cell's size, mostly for the ions' polarisation beyond it. The motion and its forces are only those within the cell. An atom moves by 1.5 Å or more, so that distance is too long if a like site lies nearer. By the forces that set off that motion, the phonons' mean energy is 55 meV, and so the Huang–Rhys factor is 8.7. That makes the band 0.38 eV wide at half its height in the cold, and 0.43 eV at 300 K. The two states' parabolas cross 1.0 eV up, which is the classical barrier to capture without light. Any error in HSE06's gap passes into these energies. This capture is at the level (+2/+1), 1.86 eV above the valence-band top and 1.32 eV below the conduction-band bottom. That isn't among the levels above, since the state at a charge of +2 misses being stable by 0.07 eV where it comes nearest. In that state, with one unpaired electron and 41% of the atoms' spin on one Sc, it has 2 O at 2.14 Å and 3 S at 2.26 to 2.32 Å. One pair of parabolas doesn't describe so long a move, so the phonons' energy, the Huang–Rhys factor and the barrier can't be trusted. In our tests in GaN, this method's emission peaks were 0.15 to 0.9 eV too low.", "O₂ is taken as no richer than at 1000 K and 1 bar, and all else is at 0 K. With the Fermi level less than 0.46 eV above the valence-band top its energy is below zero, so it would form until it had pushed the Fermi level back.", "The level (0/−1) lies inside r²SCAN's own conduction band, and would leave the gap if it moved with that edge to HSE06's. Each charge's spin was chosen at a k-point that splits degenerate levels, and in PBEsol unless another came close there, so a higher one may be the true one. Only its likeliest places were calculated, so a lower one may have been missed. Only the nearest neighbours are listed, so longer bonds may be left out. HSE06 often makes so wide a gap too narrow, by a few tenths of an eV or, in the widest, by over 2 eV, so levels may lie further from one edge or both than is given, and one just inside the true gap may be missed. The edges' error also passes into the formation energies of charged states, and of those with a shallow or localised carrier."]}, "run_times": {"this_property": ["Our DFT code, r²SCAN single point, 7 runs: from 7 s (10 atoms, 98 k-points) to 3.0 min (91 atoms, 1 k-point, spin-polarised, charged cell) on 4 vCPUs, summing to 6.3 min.", "Our DFT code, HSE06 single point with band energies (10 atoms, 98 k-points, bands at 1 k-point): 37 s on 16 vCPUs (AMD EPYC).", "Our DFT code, r²SCAN single point with band energies (10 atoms, 192 k-points, bands at 4 k-points): 7 s on 4 vCPUs (AMD EPYC).", "Our DFT code, r²SCAN DFPT Γ-point phonons, permittivity and Born charges with their ground state (10 atoms, 98 k-points, further k-points of its own for the field's response): 21 s on 16 vCPUs (AMD EPYC).", "pydefect, finite-size charge corrections, 18 runs: 2 to 3 s each on 4 vCPUs (AMD EPYC), summing to 38 s.", "Its runs, timed or not, include those on the perfect crystal, and any on an element, but not those behind its hull of competing phases."]}}